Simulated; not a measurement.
{"title": "Dissociative adsorption, on bare Ta(110): B₂H₆ dissociates at its B–H bond", "sort": "dissociative adsorption", "process": "Steps of this sort occur in chemical vapour and atomic layer deposition. These molecules and this surface are one of many combinations that were calculated for comparison, and need not be a working process.", "equation": "B₂H₆ → H* + B₂H₅*", "notation": "A star marks what is bound to the surface.", "surface": "bare Ta(110)", "molecules": ["B₂H₆, diborane"], "series": [{"series": "on several surfaces: B₂H₆ dissociates at its B–H bond", "what_changes": "the surface", "here": "bare Ta(110)"}], "method": {"slab": "The slab was cut from the bulk crystal, with 4 atomic layers. The lowest 2 are held at the bulk's places. The cell has r²SCAN+rVV10's own lattice constants. For this record DFT relaxed all but the 32 held atoms of the slab's 64 (Ta₆₄), in a periodic cell of 11.41 by 11.41 Å at 109° (1.23 nm²) that is 25 Å high.", "dft": "Plane-wave PAW DFT in our DFT code, with a cutoff of 510 eV (around which the plane waves fade out), a 3×3 mesh of k-points shifted from Γ by 0.5 and 0.5 of a step, Gaussian smearing of 0.2 eV and a dipole correction. Each gas is one molecule in a box, at the same cutoff. Structures were converged on r²SCAN+rVV10's own forces, to 0.03 eV/Å unless a doubt says otherwise, by our optimiser, in which a learned potential only chooses the next point. Each energy is then a single point with a search for lower electronic states, magnetic ones included. The values in rev-vdW-DF2 and RPBE are such single points on r²SCAN+rVV10's structures, and not those methods' own minima or saddles. RPBE has no dispersion term, so can put a state that dispersion binds, as it does a large adsorbed molecule, far too high.", "search": "Paths were searched with the potential PET-MAD (PET-MAD-S 1.6, learned from r²SCAN without spin), with D3(BJ) added. From 3 choices of reacting atoms it relaxed 160 poses with the bonds half made, tried to climb from 17 of them to saddles, and drove the bonds from 20 other starts, and found 4 paths, repeats included. The choices were of these sorts: over one Ta atom; with the molecule's B brought to a Ta atom bonded to ten Ta, and its H to a Ta atom bonded to ten Ta. A second learned potential made 138 further searches for saddles and relaxed 200 poses of the adsorbed gas. One of the lowest paths was then tried in DFT. A lower path, or another reaction altogether, may exist. Any barrier between the gas and the path's start wasn't searched for in DFT.", "zero_point_terms": "They are harmonic, from the vibrations of 10 atoms at and around the reacting bonds, with all the others held. Each is for r²SCAN+rVV10's own states, and needn't suit a method whose value is between others.", "warnings": "The optimiser's points go through the program's interface for dynamics, which can warn of a trajectory's energy whenever the search jumps to an unrelated structure. A real change of electronic state at a given structure shows against its single point, and is then listed as a doubt."}, "known_errors": ["This sort of step missed our check against measurements. Against 10 barriers from the gas to the dissociation of H₂, CH₄ and NH₃ on elemental metals, derived from experiments, r²SCAN+rVV10 was off by 0.34 eV on average (55% of their mean size), and too low in 9. Of 24 differences over 0.3 eV between those cases, r²SCAN+rVV10 had the right sign in 24, and was off by 0.26 eV (35%) on average. Most of the references are for a rigid face, where ours relaxes. That of H₂ on Ru is on the way in from the gas, where ours is a later saddle. No precursor was checked.", "In 97 random steps of this kind, searched with one potential, a second search with twice the tries found a path more than 0.1 eV lower, or one with no barrier, in 16, where barriers averaged 0.9 eV. Three slower ones hadn't ended, and neither search can find a mechanism that wasn't among its routes.", "On our structures, mostly of non-metals, VASP's single points repeated 133 of r²SCAN+rVV10's barriers to 0.008 eV on average (1% of their mean size), and 159 reaction energies to 0.012 eV (1%). A finer k-mesh moved such values by under 0.01 eV on average (under 1%), and by 0.17 eV at most.", "Energies are electronic ones, extrapolated to no smearing, with no zero-point, thermal or entropy terms and no spin–orbit coupling. They hold for this slab and coverage, and the slab's size wasn't varied for this case."], "doubts": ["Some of these results are doubtful; see the notes after them."], "reacting_bonds": {"site_and_mechanism": "with the molecule's B brought to a Ta atom bonded to ten Ta, and its H to a Ta atom bonded to ten Ta", "bonds_to_break": ["B65–H66"], "pairs_that_the_search_drew_together": ["B65–Ta50", "H66–Ta62"]}, "outcome": "No barrier was found along this path. DFT followed it downhill to the reacted state. It starts 0.14 eV below the reactants apart, with the gas's nearest atom 3.6 Å from one of the surface's.", "values": [{"quantity": "barrier from the path's start to its end", "definition": "No saddle was found, in r²SCAN+rVV10. The other methods didn't test that.", "eV": {"r²SCAN+rVV10": 0.0}}, {"quantity": "reaction energy, with further reactions", "definition": "The energy of the path's end less that of the reactants apart. It's negative where the step releases energy. The product is the minimum in which this path ends, and may not be the lowest. It isn't that of the equation as written, since other bonds have changed too (in the path's end, Ta49–B65, Ta49–H68, Ta50–H68, Ta54–H68, Ta57–B69, Ta57–H71, Ta57–H72, Ta58–H72 and 6 more formed, and B65–H68, B65–H71, H67–B69 and B69–H72 parted).", "eV": {"r²SCAN+rVV10": -5.25, "rev-vdW-DF2": -4.44, "RPBE": -3.59}, "agreement": "The slab's 2 methods with dispersion agree on the sign, and span 0.81 eV, or 15% of r²SCAN+rVV10's value. RPBE, without dispersion, has the same sign as r²SCAN+rVV10.", "zero_point_term_to_add_eV": {"r²SCAN+rVV10": -0.27}}, {"quantity": "reaction energy to the lowest product found", "definition": "The same equation's energy, to the lowest product of a separate search over sites and conformers, which a learned potential proposed and DFT relaxed. No path to that product was calculated. This case's series take this value. Its route or site, before it relaxed: with the molecule's B brought to a Ta atom bonded to ten Ta, and its H to a Ta atom bonded to ten Ta. In it B65 is bonded to H68, H67, H71, B69, Ta50, Ta62 and Ta61; H66 is bonded to Ta58, Ta62 and Ta57.", "eV": {"r²SCAN+rVV10": -2.49, "rev-vdW-DF2": -2.07, "RPBE": -1.45}, "agreement": "The slab's 2 methods with dispersion agree on the sign, and span 0.42 eV, or 17% of r²SCAN+rVV10's value. RPBE, without dispersion, has the same sign as r²SCAN+rVV10."}], "notes": ["DFT's first path had no barrier, and ended on the surface, before anything left, at -5.25 eV from the reactants apart in r²SCAN+rVV10. It then tried the proposed paths whose products the potential put lower. That gave a path whose saddles and end reach -2.20 eV, and whose last energy, with any further reactions, is -2.20 eV. It was less sound or not clearly better, so this record gives the first. The first's last energy is -5.25 eV."], "states": {"about": "All of these are r²SCAN+rVV10's, unless a key names another method. An atom's number is its place in the cell, and a bonded neighbour is any atom within about 1.3 times the sum of the covalent radii, which at a saddle can be a mere contact. Energies count from the surface before the step, with any arriving gas far away. Stiff vibrations are the harmonic ones above 1300 cm⁻¹, of the atoms around the reacting bonds alone. Where a molecule has no bound empty level, its LUMO is a state of its box. A d band's centre is taken from 10 eV below the Fermi level to 5 eV above. The dipole is the whole cell's, and is positive where its positive end is on top.", "in_order": [{"state": "the surface before the step", "is": "a minimum", "bonded_neighbours_Å": {"Ta50": "10 Ta at 2.78 to 3.30", "Ta62": "10 Ta at 2.78 to 3.29"}, "bader_charges_e": {"Ta50": -0.13, "Ta62": -0.13}, "work_function_eV": 4.98, "d_band_centres_from_the_fermi_level_eV": {"Ta50": 0.65, "Ta62": 0.65}, "dipole_e_Å": 0.04}, {"state": "the arriving gas", "is": "a molecule of B₂H₆", "lengths_Å": {"B65–H66": 1.19}, "stiff_vibrations_per_cm": [1714, 1884, 2027, 2184, 2597, 2612, 2690, 2705], "bonded_neighbours_Å": {"B65": "H68 1.19, H66 1.19, H71 1.31, H67 1.31, B69 1.75", "H66": "B65 1.19"}, "bader_charges_e": {"B65": 1.89, "H66": -0.61}, "homo_lumo_gap_eV": {"r²SCAN+rVV10": 6.54}}, {"state": "the path's start", "is": "no minimum, but the point from which DFT's free relaxation began, as the potential's search placed it", "energy_eV": -0.14, "lengths_Å": {"B65–H66": 1.19, "B65–Ta50": 4.21, "H66–Ta62": 3.61}}, {"state": "the path's end", "is": "a minimum", "energy_eV": -5.25, "lengths_Å": {"B65–H66": 2.57, "B65–Ta50": 2.32, "H66–Ta62": 2.02}, "stiff_vibrations_per_cm": [1493, 2482, 2640], "bonded_neighbours_Å": {"Ta50": "H66 2.03, H68 2.05, B65 2.32, 10 Ta at 2.83 to 3.38", "Ta62": "H66 2.02, H72 2.03, B69 2.63, B65 2.66, 10 Ta at 2.85 to 3.33", "B65": "H67 1.21, B69 1.70, Ta61 2.20, Ta50 2.32, Ta62 2.66, Ta49 2.83", "H66": "Ta51 1.97, Ta62 2.02, Ta50 2.03"}, "bader_charges_e": {"Ta50": 0.56, "Ta62": 0.61, "B65": -0.15, "H66": -0.58, "sum over the atoms from the gas": -3.14}, "work_function_eV": 4.9, "dipole_e_Å": 0.09, "other_bonds_since_the_reactants": "Ta49–B65, Ta49–H68, Ta50–H66, Ta50–H68, Ta51–H66, Ta54–H68, Ta57–B69, Ta57–H71 and 8 more formed, and B65–H68, B65–H71, H67–B69 and B69–H72 parted"}]}, "structures": {"about": "Positions in Å of the reacting groups and the atoms that hold them, with the vacuum along +z. The slab is periodic in its plane, so two bonded atoms may be printed a cell apart. The minima and saddles are r²SCAN+rVV10's.", "the path's start": "Ta49 3.81 5.37 12.87; Ta50 2.85 8.06 12.87; Ta51 1.90 10.76 12.87; Ta54 5.71 8.07 12.87; Ta57 -1.91 5.38 12.87; Ta58 -2.85 8.07 12.87; Ta61 0.95 5.37 12.86; Ta62 -0.01 8.07 12.87; B65 2.07 7.48 16.97; H66 1.50 8.14 16.15; H67 2.95 8.23 17.59; H68 2.58 6.45 16.68; B69 2.15 8.06 18.62; H70 2.71 7.40 19.44; H71 1.28 7.30 17.99; H72 1.63 9.09 18.89", "the path's end": "Ta49 3.83 5.39 12.96; Ta50 2.86 8.05 12.97; Ta51 1.86 10.76 12.88; Ta54 5.70 8.08 12.90; Ta57 -1.87 5.45 12.98; Ta58 -2.90 8.12 12.85; Ta61 1.00 5.23 12.88; Ta62 0.01 8.08 13.01; B65 1.73 6.63 14.42; H66 1.45 9.14 13.94; H67 2.24 7.27 15.31; H68 4.37 7.07 13.96; B69 0.15 6.13 14.78; H70 -0.39 6.38 15.81; H71 -0.28 4.93 14.37; H72 -1.57 7.22 13.95"}, "notes_on_the_results": {"doubts": ["By the path's end, Ta49–B65, Ta49–H68, Ta50–H68, Ta54–H68, Ta57–B69, Ta57–H71, Ta57–H72, Ta58–H72 and 6 more formed, and B65–H68, B65–H71, H67–B69 and B69–H72 parted too. The equation doesn't show that, and the energies include it.", "The program warned of the electronic state or energy of the path's start (density in vacuum)."]}, "run_times": ["search for the step's paths with the learned potential PET-MAD and D3(BJ) (72 atoms): 1,847 s on 16 vCPUs (AMD EPYC).", "first guesses at the step's saddles with the learned potential PET-MAD and D3(BJ) (72 atoms): 259 s on 16 vCPUs (AMD EPYC).", "searches for saddles and their ends with a learned potential, and not DFT, 3 runs (72 atoms): 41 to 202 s each on one shared H100.", "turning groups about their bonds, with no energies: 2 s on 4 vCPUs (Intel Xeon).", "relaxations with a learned potential, and not DFT, 2 runs (72 atoms): 36 to 56 s each on one shared H100.", "checks of the proposed structures with the learned potential PET-MAD and D3(BJ), 2 runs (72 atoms): 17 to 232 s each on 8 vCPUs (Intel Xeon).", "r²SCAN+rVV10 relaxation in our DFT code, with the learned potential PET-MAD choosing the steps, 5 runs (64 to 72 atoms): 187 to 2,243 s each on 16 vCPUs (AMD EPYC, Intel Xeon).", "r²SCAN+rVV10 single point in our DFT code, with a search for lower electronic states, 9 runs (64 to 72 atoms): 1,110 to 5,242 s each on 16 vCPUs (AMD EPYC, AMD EPYC 9755, Intel Xeon, Intel Xeon 6975P-C).", "r²SCAN+rVV10 relaxation of a molecule in our DFT code, with the learned potential PET-MAD choosing the steps (8 atoms): 33 s on 8 vCPUs (Intel Xeon).", "r²SCAN+rVV10 single point of a molecule in our DFT code, with a search for lower electronic states (8 atoms): 34 s on 8 vCPUs (Intel Xeon).", "r²SCAN+rVV10 search for saddles and their ends in our DFT code, with the learned potential PET-MAD choosing the steps, 2 runs (72 atoms): 3,705 to 40,066 s each on 16 vCPUs (AMD EPYC, Intel Xeon).", "search for the lowest product with the learned potential PET-MAD and D3(BJ) (72 atoms): 231 s on 16 vCPUs (Intel Xeon).", "rev-vdW-DF2 single point in our DFT code, with a search for lower electronic states, 3 runs (64 to 72 atoms): 635 to 675 s each on 16 vCPUs (AMD EPYC).", "a run of our DFT code that needed more memory, 2 runs (72 atoms): 733 to 1,223 s each on 16 vCPUs (Intel Xeon).", "RPBE single point in our DFT code, with a search for lower electronic states (72 atoms): 534 s on 32 vCPUs (AMD EPYC).", "rev-vdW-DF2 single point of a molecule in our DFT code, with a search for lower electronic states (8 atoms): 20 s on 8 vCPUs (AMD EPYC).", "RPBE single point of a molecule in our DFT code, with a search for lower electronic states (8 atoms): 12 s on 8 vCPUs (AMD EPYC).", "RPBE single point in our DFT code, with a search for lower electronic states, 2 runs (64 to 72 atoms): 696 to 1,653 s each on 16 vCPUs (AMD EPYC, Intel Xeon).", "r²SCAN+rVV10 force constants by finite differences in our DFT code, 5 runs (64 to 72 atoms): 456 to 6,177 s each on 16 vCPUs (AMD EPYC, Intel Xeon).", "r²SCAN+rVV10 force constants by finite differences in our DFT code (8 atoms): 192 s on 8 vCPUs (AMD EPYC).", "rev-vdW-DF2 single points on 2 structures in our DFT code, with a search for lower electronic states (72 atoms): 644 s on 32 vCPUs (AMD EPYC).", "RPBE single points on 2 structures in our DFT code, with a search for lower electronic states (72 atoms): 2,332 s on 16 vCPUs (Intel Xeon)."]}